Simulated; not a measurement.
{"formula": "ZrV2", "space_group": "Fd-3m", "property": "a calculation that gave no result", "of": "relaxed structure and ground state", "method": {"name": "r²SCAN0", "program": "dft", "in_general": "The crystal is relaxed with density functional theory in a plane-wave PAW code, using r²SCAN0, a hybrid of r²SCAN with a quarter of exact exchange, with spin. DFT starts from a learned potential's guess (PET-MAD or PET-OMat) where that lies near the starting structure, and from the starting structure too where the guess goes far. A few collinear magnetic orders are tried wherever a moment survives, and the relaxation keeps the starting symmetry unless such an order lowers it. All this is at 0 K, for perfectly ordered crystals, without zero-point energy, spin–orbit coupling, a Hubbard U or long-range dispersion forces. Here r²SCAN relaxes each crystal first and searches its magnetic orders. r²SCAN0 then relaxes it again on a coarser k-mesh, and its energy is corrected to the usual mesh by the change that r²SCAN shows between the two. In HSE06, where we tested it, that leaves an error of about 2 meV per atom in an insulator, and up to 20 in a metal. Where both functionals give a crystal no moments and a gap of over 0.15 eV, and r²SCAN shows that the coarser mesh displaces its structure, that is corrected in the same way."}, "notes": ["Its times may leave out other runs that it had begun."], "structure": {"relaxed_in": null, "starting_structure": "a measured one from the Crystallography Open Database", "before_relaxation": {"space_group": "Fd-3m", "origin_choice": 2, "cell": {"a": 7.439}, "sites": [["Zr", "8a", 0.125, 0.125, 0.125], ["V", "16d", 0.5, 0.5, 0.5]]}}, "notes_on_the_results": {"notes": ["The electrons did not reach self-consistency."]}, "run_times": {"this_calculation": ["r²SCAN single point, 12 runs: from 6 s (6 atoms, 8×8×8 k-mesh, light settings) to 1.9 min (12 atoms, 216 k-points, spin-polarised, light settings) on 4 vCPUs (Intel Xeon), summing to 5.2 min.", "r²SCAN single point (6 atoms, 10×10×10 k-mesh, spin-polarised): 8 s on 16 vCPUs (AMD EPYC).", "r²SCAN relaxation (6 atoms, 7×7×7 k-mesh, 5 steps): 9 s on 4 vCPUs (Intel Xeon).", "r²SCAN relaxation, 2 runs (6 atoms, 7×7×7 k-mesh, spin-polarised): 19 s (7 steps) and 23 s (6 steps) on 16 vCPUs.", "r²SCAN single point (12 atoms, 216 k-points, spin-polarised, light settings): 2.7 min on 4 vCPUs (Intel Xeon).", "r²SCAN0 single point, 3 runs (6 atoms, 5×5×5 k-mesh): from 24 s to 5.2 min (spin-polarised) on 16 vCPUs (AMD EPYC), summing to 11 min.", "r²SCAN0 relaxation, with its SCF unconverged, 2 runs (6 atoms, 5×5×5 k-mesh, spin-polarised): 49 to 59 s each on 16 vCPUs (AMD EPYC).", "Together these used 4.0 vCPU-hours."]}}